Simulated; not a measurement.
{"material": "amorphous Al₅₀Si₂₅Y₂₅ oxide", "family": "silicate glasses and oxynitrides", "design": {"base": "Al", "second": "Si", "second_percent": 25, "third": "Y", "third_percent": 25, "fourth": null, "fourth_percent": 0, "nitrogen": 0}, "nominal_atomic_percent": {"Al": 19.05, "O": 61.9, "Si": 9.52, "Y": 9.52}, "method": "The learned potential PET-MAD-S 1.6 cooled 6 melts of about 100 atoms (starting temperature 3700 to 4200 K) at 82 to 92 K/ps, with its pressure corrected to DFT's, to 45% of their starting temperature, and then to 300 K in a few ps. r²SCAN+rVV10 then relaxed each glass's atoms and volume at 0 K. Springs kept the hot anions from pairing. So fast a quench leaves more disorder than a real glass has, and the composition may really crystallise or unmix. VASP then calculated the cells in r²SCAN+rVV10 at one k-point, without spin. A cell counts as relaxed if no force is over 0.15 eV/Å. A learned potential proposes how the ions follow a strain or a field, and directions in which it slides are pinned. That can leave one cell's modulus a fifth too high. The moduli are Voigt's averages, an upper bound. Neighbours are counted within 1.32 times the cation's usual distance to its three nearest anions, and their means are over the cations. The mean bond length averages each kind of bond's median. The formation energy is from the elements' crystals and molecules, whose runs had their own cutoff and k-meshes, with no correction. The electrons' responses are plain r²SCAN's. The spectrum is of independent electrons on a finer mesh, with the empty bands raised by HSE06's shift. Tauc's line is fitted where α is 30,000 to 200,000 per cm, and no gap is given where it ends well below the cells' lowest transitions. The index is at 633 nm, from ε∞ in a finite field, with that spectrum's dispersion.", "check_against_measurements": {"summary": "Against measurements on dense films and bulk glasses of oxides and oxynitrides, this method's mean error, and its root-mean-square error in a change, were: density 1% low and 5% (45 cases); Young's modulus 18% low and 21% (29 cases); index 1% high and 3% (34 cases); dielectric constant κ 3% low and 37% (76 cases); Tauc gap 13% low and 23% (31 cases, and 1 with no value). Over amorphous materials of all sorts, they were 1% high and 2% for 50 bond lengths, and 1% high and 13% for 53 coordination numbers. No formation energy or thermal conductivity was compared.", "properties": {"density": {"bar": "met", "least_change_taken_as_resolved": "12%"}, "Young's modulus": {"bar": "missed, with an error in a change of 21% (23% among films), against a bar of 11% and 64% for predicting no change", "least_change_taken_as_resolved": "26%"}, "refractive index": {"bar": "missed, with an error in a change of 4.1% among films, against a bar of 3.5% and 19% for predicting no change", "least_change_taken_as_resolved": "7%"}, "dielectric constant κ": {"bar": "missed, with an error in a change of 37% (45% among films), against a bar of 15% and 90% for predicting no change", "least_change_taken_as_resolved": "45%"}, "Tauc gap": {"bar": "missed, with an error in a change of 23%, against a bar of 9% and 39% for predicting no change", "least_change_taken_as_resolved": "26%"}, "mean bond length": {"bar": "missed, with an error in a change of 2.7% among films, against a bar of 2% and 22% for predicting no change", "least_change_taken_as_resolved": "4%"}, "mean coordination number": {"bar": "missed, with an error in a change of 13% (15% among films), against a bar of 10% and 69% for predicting no change", "least_change_taken_as_resolved": "17%"}}}, "density_g_per_cm3": {"mean": 3.458, "standard_error": 0.041, "cells": 6}, "youngs_modulus_gpa": {"mean": 102.418, "standard_error": 4.239, "cells": 6}, "refractive_index": {"mean": 1.696, "standard_error": 0.007, "cells": 4}, "static_dielectric_constant": {"mean": 9.101, "standard_error": 0.365, "cells": 4}, "tauc_gap_ev": {"mean": 6.111, "standard_error": 0.093, "cells": 4}, "mean_coordination": {"mean": 4.786, "standard_error": 0.017, "cells": 6}, "mean_bond_length_angstrom": {"mean": 1.937, "standard_error": 0.005, "cells": 6}, "formation_energy_ev_per_atom": {"mean": -3.306, "standard_error": 0.005, "cells": 6}, "reuss_lower_bound_on_youngs_modulus_gpa": 92.764, "neighbours": {"Al": {"O": {"number": 4.33, "median_distance_angstrom": 1.785}}, "O": {"Al": {"number": 1.339, "median_distance_angstrom": 1.785}, "Si": {"number": 0.613, "median_distance_angstrom": 1.63}, "Y": {"number": 0.995, "median_distance_angstrom": 2.332}}, "Si": {"O": {"number": 4.0, "median_distance_angstrom": 1.63}}, "Y": {"O": {"number": 6.491, "median_distance_angstrom": 2.332}}}, "spectrum": {"note": "Near and below the gap it includes the defect states that so fast a quench leaves.", "photon_energy_ev": [5.1, 5.6, 6.1, 6.6, 7.1, 7.6, 8.1, 8.6, 9.1], "epsilon_2": [0.0, 0.005, 0.038, 0.129, 0.333, 0.704, 1.278, 1.8, 2.263]}, "notes_on_the_results": {"remarks": ["HSE06's highest filled and lowest empty levels at Γ, which may be a defect's, lie 5.88, 5.43, 5.56, 5.56 eV apart in the cells. It puts the six levels on each side of the gap 1.18 eV further apart, on average, than r²SCAN does.", "Tauc's line is fitted to the cells' mean r²SCAN spectrum of independent electrons, raised by that much, where α is 30,000 to 200,000 cm⁻¹. α first reaches 10,000 cm⁻¹ at 6.30 eV and 100,000 cm⁻¹ at 7.40 eV.", "The cells' own indices are 1.714, 1.690, 1.699, 1.680, and those cells' mean density is 3.449 g/cm³."]}, "run_times": ["melt and quench on the learned potential PET-MAD-S 1.6 (with VASP's single points, to correct its pressure), 6 runs (97 to 102 atoms): 3,814 to 6,937 s each on 4 vCPUs (AMD EPYC, Intel Xeon).", "r²SCAN+rVV10 relaxation in VASP, 6 runs (97 to 102 atoms): 255 to 1,195 s each on 16 vCPUs (AMD EPYC, Intel Xeon).", "r²SCAN response to a field in VASP, 4 runs (97 to 102 atoms): 696 to 1,795 s each on 16 vCPUs (AMD EPYC, Intel Xeon).", "r²SCAN+rVV10 force constants in VASP, 4 runs (97 to 102 atoms): 397 to 767 s each on 16 vCPUs (AMD EPYC, Intel Xeon).", "r²SCAN+rVV10 elastic constants in VASP, 6 runs (97 to 102 atoms): 747 to 1,154 s each on 16 vCPUs (AMD EPYC, Intel Xeon).", "HSE06 levels in VASP, 4 runs (97 to 102 atoms): 125 to 187 s each on 16 vCPUs (AMD EPYC, Intel Xeon).", "r²SCAN optical spectrum in VASP, 4 runs (97 to 102 atoms): 417 to 775 s each on 16 vCPUs (AMD EPYC, Intel Xeon)."]}